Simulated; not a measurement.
{"formula": "SrMgSF2", "space_group": "P4mm", "property": "infrared spectrum", "method": {"name": "r²SCAN, from the harmonic vibrations at Γ and the Born charges", "program": "dft", "known_error": "In our tests of r²SCAN on 200 measured infrared and Raman lines of 41 crystals, half of the frequencies were within 1.6% and nine in ten within 7%, soft ones worst, but no intensity was compared with a measurement."}, "notes": ["By symmetry, the optical modes are B1, seen in Raman spectra alone; and 3A1 + 4E, seen in both Raman and infrared spectra.", "Only a few kinds of bond are examined in naming a mode's motion, so it may also stretch others.", "The lines are at their harmonic, transverse frequencies. Stability away from Γ wasn't calculated. Intensities are areas, averaged over directions and for a mole of the formula as it's written. A relative one has the largest as 100, and is null where symmetry forbids the line. Brackets give the direction of the field that is absorbed. Only the main shares of the kinetic energy are given.", "The remaining notes are on the crystal's structure and ground state.", "The gap in r²SCAN is typically 20 to 30% too narrow, by our tests."], "caution": "Some of these results are doubtful; see the notes after them.", "values": {"infrared_active_lines": 7, "strongest_line_cm-1": 299, "its_intensity_km_per_mol": 359, "total_intensity_km_per_mol": 1573, "highest_polar_longitudinal_frequency_cm-1": 462, "lines": [{"frequency_cm-1": 136, "symmetry": "E (⊥ c)", "relative_intensity": 7, "raman_active": true, "kinetic_energy": "F 43%, Sr 26%, Mg 23%"}, {"frequency_cm-1": 180, "symmetry": "A1 (∥ c)", "relative_intensity": 31, "raman_active": true, "kinetic_energy": "Sr 51%, F 23%, S 19%"}, {"frequency_cm-1": 216, "symmetry": "B1", "relative_intensity": null, "raman_active": true, "kinetic_energy": "F 100%"}, {"frequency_cm-1": 221, "symmetry": "E (⊥ c)", "relative_intensity": 88, "raman_active": true, "kinetic_energy": "S 72%, Sr 25%"}, {"frequency_cm-1": 263, "symmetry": "E (⊥ c)", "relative_intensity": 94, "raman_active": true, "kinetic_energy": "F 59%, Mg 39%"}, {"frequency_cm-1": 299, "symmetry": "A1 (∥ c)", "relative_intensity": 100, "raman_active": true, "kinetic_energy": "Mg 47%, F 46%"}, {"frequency_cm-1": 333, "symmetry": "A1 (∥ c)", "relative_intensity": 39, "raman_active": true, "kinetic_energy": "S 57%, Mg 33%"}, {"frequency_cm-1": 386, "symmetry": "E (⊥ c)", "relative_intensity": 79, "raman_active": true, "kinetic_energy": "F 75%, Mg 24%", "motion": "stretches Mg–F"}]}, "structure": {"cell": {"a": 3.948, "c": 5.602}, "sites": [["Sr", "1a", 0, 0, 0], ["Mg", "1b", 0.5, 0.5, 0.4005], ["S", "1b", 0.5, 0.5, 0.8298], ["F", "2c", 0.5, 0, 0.3096]], "relaxed_in": "r²SCAN", "starting_structure": "a calculated one from the Alexandria database"}, "ground_state": {"method": "r²SCAN", "program": "dft", "energy_above_hull_meV_per_atom": 78, "magnetic_order": "none"}, "notes_on_the_results": {"notes": ["The second strongest line, at 263 cm⁻¹, is 94% as strong as the strongest, so a small error could make them change places.", "The Born charges, as means over directions and each element's atoms, are 2.30 for Sr, 2.12 for Mg, −1.88 for S and −1.27 for F. A line's dipole needn't follow from the mean Born charges, since their principal values run from 1.75 to 2.57 for Sr and from 1.83 to 2.70 for Mg."]}, "run_times": {"this_property": ["r²SCAN DFPT Γ-point phonons, permittivity and Born charges with their ground state (5 atoms, 96 k-points, further k-points of its own for the field's response): 35 s on 4 vCPUs (Intel Xeon)."]}}